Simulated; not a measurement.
{"formula": "PbSn3Te4", "space_group": "Cmmm", "property": "Raman spectrum", "method": {"name": "harmonic modes at Γ, from force constants by displacements in r²SCAN+rVV10, and Raman tensors by perturbation theory in r²SCAN, with Placzek's formula for a powder's areas at 532 nm and 300 K, off resonance", "program": "The DFT code, with our own scripts for the modes, their symmetries and their areas", "known_error": "In our tests on 40 insulators, half of 110 measured Raman lines were met within 1.4%, and nine in ten within 7%; none of those crystals had an imaginary mode at Γ."}, "notes": ["Strongest means of largest area. Widths aren't calculated, and a narrow line may stand taller.", "The vibrations are calculated without spin–orbit coupling, which can shift them with such heavy atoms.", "The remaining notes are on the crystal's structure and ground state.", "Without spin–orbit coupling, the gap in r²SCAN+rVV10 of a compound of Pb, Bi or Po can be far wider than the real one, as it is in PbTe and Bi₂Te₃.", "With spin–orbit coupling a gap in r²SCAN+rVV10 is usually too narrow, so it needn't be nearer the real one than the gap without."], "caution": "Some of these results are doubtful; see the notes after them.", "values": {"lines_allowed_by_symmetry": 6, "strongest_line_cm-1": null, "strongest_line_percent_of_area": null, "strongest_line_efficiency_1e-9_per_cm_per_sr": null, "total_efficiency_1e-9_per_cm_per_sr": null, "lines": [{"frequency_cm-1": 96, "symmetry": "B1g", "area_percent_of_strongest": null, "kinetic_energy_and_motion": "Te 100%"}, {"frequency_cm-1": 97, "symmetry": "B3g", "area_percent_of_strongest": null, "kinetic_energy_and_motion": "Te 100%"}, {"frequency_cm-1": 103, "symmetry": "B2g", "area_percent_of_strongest": null, "kinetic_energy_and_motion": "Te 100%"}, {"frequency_cm-1": 104, "symmetry": "Ag", "area_percent_of_strongest": null, "kinetic_energy_and_motion": "Te 100%"}, {"frequency_cm-1": 104, "symmetry": "B1g", "area_percent_of_strongest": null, "kinetic_energy_and_motion": "Te 100%"}, {"frequency_cm-1": 112, "symmetry": "Ag", "area_percent_of_strongest": null, "kinetic_energy_and_motion": "Te 100%"}], "optical_modes_by_where_symmetry_allows_them": {"Raman": "2Ag + 2B1g + B2g + B3g", "infrared": "4B1u + 5B2u + 5B3u", "neither Raman nor infrared": "Au"}, "mean_electronic_permittivity": null}, "structure": {"cell": {"a": 9.016, "b": 12.749, "c": 4.507}, "sites": [["Pb", "2a", 0, 0, 0], ["Sn", "2b", 0.5, 0, 0], ["Sn", "4f", 0.25, 0.25, 0.5], ["Te", "4h", 0.2554, 0, 0.5], ["Te", "4i", 0, 0.2526, 0]], "relaxed_in": "r²SCAN+rVV10", "starting_structure": "a calculated one from the Alexandria database"}, "ground_state": {"method": "r²SCAN+rVV10", "program": "dft", "energy_above_hull_meV_per_atom": 5, "magnetic_order": "none"}, "notes_on_the_results": {"notes": ["In r²SCAN+rVV10 the crystal has almost no gap, so any laser would be in resonance.", "In r²SCAN+rVV10 the least direct gap is only 0.10 eV, under our limit of 0.7 eV, below which a response of third order depends strongly on the gap, and may not be converged. So the lines' areas, the permittivity and any longitudinal frequency are unsettled, and nothing that rests on them counts as a value.", "By the unsettled areas, the line of largest area, at 104 cm⁻¹ and of symmetry Ag, has an efficiency of 6956 × 10⁻⁹ per cm and steradian, and 56% of the area of all the lines. Together, they have 12466 × 10⁻⁹ per cm and steradian.", "A spectrum might not resolve the strongest and the lines at 103.4 and 104.2 cm⁻¹. As one line, they would have an efficiency of 8840 × 10⁻⁹ per cm and steradian, but only vibrations that symmetry makes equal count as one line here.", "For the three strongest lines by the unsettled areas, the sites with at least 15% of the kinetic energy are: Te2 (63%) and Te1 (37%) in the Ag line at 104 cm⁻¹; Te1 (63%) and Te2 (37%) in the Ag line at 112 cm⁻¹; Te1 (100%) in the B2g line at 103 cm⁻¹. An element's sites are numbered in the structure's order.", "With a least direct gap of only 0.10 eV in r²SCAN+rVV10, the Raman strengths are rough, and in our test a gap of 1.2 eV gave ZnO the wrong strongest line. They grow fast as a gap narrows, so any error in the gap shows in them, and a laser of 2.33 eV that is near the real gap, or above it, gives other strengths, by resonance.", "An imaginary frequency means that in r²SCAN+rVV10 the crystal would distort along that vibration. Moving the atoms along the vibration at 48i cm⁻¹ would lower the space group to Amm2.", "An imaginary mode, B3u at 48i cm⁻¹, isn't Raman-active, and so isn't among the lines.", "Its harmonic spectrum, by frozen waves, has a mode of 33i cm⁻¹ at Γ, so the crystal may distort at 0 K, and all of this is for the undistorted structure."]}, "run_times": {"this_property": ["r²SCAN+rVV10 finite-difference Γ-point phonons with their ground state (8 atoms, 128 k-points): 56 s on 16 vCPUs (AMD EPYC).", "r²SCAN DFPT Raman tensors and χ⁽²⁾ with their ground state (8 atoms, 45 k-points, 896-point k-mesh for the density and further k-points of its own for the field's response): 39 min on 16 vCPUs (AMD EPYC).", "Together these used 11 vCPU-hours."]}}